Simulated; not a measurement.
{"material": "amorphous SiO₂/largely crystalline HfO₂ with an oxide layer of 50% Ra and 50% Yb", "family": "dipole layers between amorphous silica and largely crystalline hafnia", "design": {"dopant": "Yb", "codopant": "Ra", "share": 50}, "added_cations_1e14_per_cm2": {"Ra": 3.63, "Yb": 3.63}, "method": "Learned potentials made this structure. NEP89 quenched the two films, and PET-MAD relaxed them, and then, with every mass set to 25 u, melted the middle of the stack at 5000 K, held it at 3200 K for 4.5 ps, cooled it to 1400 K in 9 ps and then to 100 K, and relaxed it. r²SCAN in VASP at 420 eV (PAW, Γ point, dipole correction) then relaxed it for up to 12 steps, towards 0.12 eV/Å. Atoms tagged 0 stayed where the potentials put them, and those tagged 2 moved as one body. A threshold shift is the vacuum step of a blank, which is the same stack with a layer of HfO₂, less this stack's. The learned potential is poor for open 4f shells, so it melted Lu in place of Yb, and only the DFT relaxation tells the two apart. There Yb is trivalent, with its 4f electrons held in the core, so their levels are left out of the gap. Our DFT code has no PAW file of Eu, Gd or Yb with 4f in the core, so VASP calculated these cells. The undoped ones are our DFT code's.", "check_against_measurements": "This method missed its check: for six elements, differences between mean shifts were 0.32 V off, where 0.25 was allowed and predicting no change gives 0.44. That supports a large change's direction, and not its size. The other quantities are unchecked. No measured shift was compared for Ra. No measured shift was compared for Yb.", "limits": "There is no silicon channel, gate metal or fixed charge, and the layer was put at the interface by hand. The potentials have no explicit long-range electrostatics. PET-MAD's energies favour large dipoles more than r²SCAN's do, so it probably exaggerates differences between layers. The slab's free faces can set its gap. The melt's height is fixed by an assumed volume for each oxide, which the added thickness mostly repeats.", "note": "This is one small glass. Its step scatters from glass to glass by 0.6 to 1.2 V, depending on the layer, so only the mean of many is a prediction. A state's shares are of its weight inside VASP's PAW spheres, and another division would give other shares.", "zero_of_the_shifts": "The blank only adds HfO₂ to HfO₂, which should shift nothing, yet its vacuum step lies 0.26 ± 0.05 V from that of the stack with no layer, for an unknown cause. So the zero of these shifts is unsure by about that much, and those from the blank were mostly more negative than the measured ones.", "threshold_shift_of_all_cells_V": {"mean": -0.791, "standard_error": 0.085, "cells": 128, "mean_from_the_stack_with_no_layer": -0.526}, "r2SCAN": {"vacuum_step_hafnia_less_silica_eV": -1.689, "slab_gap_eV": 3.305, "highest_filled_state_shares": {"O": 0.84, "Si": 0.0, "Hf": 0.02, "Yb": 0.1, "Ra": 0.04}, "lowest_empty_state_shares": {"O": 0.14, "Si": 0.0, "Hf": 0.86, "Yb": 0.0, "Ra": 0.0}, "threshold_shift_V": 0.413, "largest_force_left_eV_per_angstrom": 0.379, "dopants": {"Ra": {"effective_coordination_number": 5.47, "oxygen_bond_angstrom": 2.813, "share_of_its_oxygens_on_Si": 0.37, "share_of_its_oxygens_on_Hf": 0.58}, "Yb": {"effective_coordination_number": 5.21, "oxygen_bond_angstrom": 2.204, "share_of_its_oxygens_on_Si": 0.4, "share_of_its_oxygens_on_Hf": 0.55}}, "Si_O_Si_bridges": 44, "oxygens_on_one_Si": 8, "O_O_bonds": 0}, "structure_from_the_learned_potentials": {"cell_angstrom": [10.5, 10.5, 29.0], "elements": "O O O O O O Si O Si Si Si O O O O O Si Si Si O O O O O O Si Si Si O O O Si O O O O Si O O O O Si O O O O Si Si O O Si Si O O Si O O O O O Si Si Si Si O O O Si O O O Si O O Hf O O Hf Hf Hf O O O Hf O O O O Hf O O O Hf O O Hf O O O O Hf O Hf O O Hf O O O O O O Hf Hf Hf O Hf Hf O O O Hf Hf O Hf O O O Hf O Hf O O O O O O O O Hf Hf O O Hf Yb Yb O Ra O O O O Yb O Yb O Ra Ra O O O Ra", "tags": "010001100100101110101101100111011110100001101111011100001100000110101010222211121121122122122121222111221222211122111111122211121211212121222211111111111111111111", "positions_angstrom": [[2.609, 7.785, 8.078], [9.037, 2.655, 12.496], [5.663, 5.964, 8.295], [4.306, 8.141, 6.129], [8.296, 1.01, 5.966], [6.816, 9.686, 9.878], [1.799, 1.276, 13.115], [8.242, 5.737, 7.29], [5.286, 4.387, 8.228], [10.047, 2.176, 11.301], [10.488, 8.053, 6.243], [6.395, 3.799, 7.219], [5.47, 3.714, 9.679], [2.153, 3.563, 5.509], [6.528, 2.646, 11.921], [1.104, 9.564, 9.479], [2.022, 5.657, 10.703], [8.825, 5.439, 5.803], [1.26, 8.03, 8.94], [3.838, 4.085, 7.566], [4.689, 5.979, 13.165], [3.574, 6.096, 10.747], [0.274, 1.742, 5.799], [7.657, 0.586, 13.19], [5.353, 9.868, 12.824], [6.728, 1.001, 6.296], [0.624, 3.317, 6.044], [3.763, 9.608, 13.133], [7.695, 7.175, 9.581], [9.922, 0.701, 10.634], [6.477, 1.127, 7.924], [5.806, 0.187, 9.074], [1.66, 5.174, 12.206], [5.12, 1.162, 10.159], [3.989, 3.066, 11.768], [6.797, 8.0, 7.314], [0.887, 3.3, 9.117], [1.538, 8.068, 5.726], [9.853, 0.628, 7.994], [2.889, 5.972, 6.054], [6.051, 10.086, 5.872], [4.364, 6.938, 11.889], [1.388, 1.734, 9.173], [4.785, 4.361, 5.15], [10.323, 2.286, 19.781], [1.881, 4.424, 9.683], [5.23, 2.638, 10.888], [0.338, 0.476, 9.274], [9.567, 6.902, 5.505], [10.059, 3.287, 10.103], [6.912, 9.648, 13.193], [6.991, 8.248, 10.607], [9.976, 4.324, 5.474], [4.895, 9.647, 8.194], [7.15, 6.618, 8.107], [6.222, 2.207, 5.312], [3.407, 8.188, 12.345], [1.176, 6.987, 10.196], [7.487, 4.775, 5.04], [0.604, 3.731, 7.598], [3.409, 4.463, 6.032], [5.507, 8.925, 6.876], [6.265, 3.812, 5.598], [7.526, 2.207, 13.124], [5.662, 7.506, 11.131], [0.049, 7.833, 7.895], [0.989, 2.316, 12.05], [2.859, 7.511, 6.494], [7.297, 2.885, 14.571], [9.984, 9.557, 5.894], [7.701, 8.666, 12.056], [9.77, 0.587, 6.387], [8.871, 3.619, 21.946], [1.878, 8.87, 21.952], [7.122, 10.283, 22.431], [3.622, 1.224, 23.96], [0.204, 4.948, 20.339], [5.518, 0.597, 19.172], [10.444, 7.808, 17.361], [5.373, 2.371, 23.534], [2.412, 2.394, 14.11], [1.582, 9.074, 17.71], [3.627, 8.915, 23.911], [8.957, 0.749, 19.324], [7.142, 7.501, 19.955], [1.875, 6.148, 22.143], [7.124, 6.474, 23.955], [10.457, 10.084, 20.344], [7.123, 5.033, 22.429], [1.874, 3.62, 21.948], [10.217, 3.432, 15.513], [5.377, 3.617, 21.947], [3.623, 10.283, 22.434], [5.22, 6.19, 19.004], [8.873, 8.868, 21.949], [7.229, 6.039, 18.285], [0.125, 6.474, 23.957], [5.372, 0.896, 22.145], [7.124, 1.225, 23.955], [8.68, 4.342, 17.843], [8.998, 3.85, 19.748], [7.619, 2.314, 19.372], [8.873, 2.371, 23.53], [3.625, 3.666, 23.905], [1.653, 6.421, 17.634], [1.876, 7.619, 23.535], [1.874, 0.898, 22.144], [0.123, 1.226, 23.958], [3.626, 6.472, 23.956], [3.863, 10.051, 20.314], [6.095, 4.194, 17.747], [3.376, 4.739, 20.266], [0.124, 10.285, 22.433], [3.624, 5.033, 22.429], [9.064, 8.109, 20.046], [7.177, 4.808, 20.269], [5.279, 4.13, 19.604], [0.754, 4.791, 16.497], [9.708, 9.024, 15.956], [6.999, 7.308, 16.819], [8.988, 1.082, 17.362], [5.374, 7.62, 23.531], [1.874, 2.371, 23.533], [0.123, 8.916, 23.908], [1.824, 6.018, 19.558], [0.579, 7.673, 19.8], [6.318, 0.83, 17.372], [8.874, 0.895, 22.143], [1.907, 9.427, 19.669], [5.372, 8.868, 21.946], [5.128, 8.017, 19.974], [7.143, 10.399, 20.251], [5.374, 6.145, 22.14], [10.161, 6.374, 16.015], [7.121, 8.916, 23.905], [9.446, 5.795, 13.267], [7.124, 3.667, 23.907], [3.13, 7.596, 19.787], [0.121, 3.667, 23.904], [0.124, 5.035, 22.43], [8.874, 7.62, 23.534], [8.875, 6.147, 22.143], [1.991, 0.92, 19.04], [1.953, 2.693, 19.779], [7.664, 9.48, 16.624], [0.135, 4.186, 13.543], [0.672, 0.35, 13.777], [7.322, 5.901, 14.393], [7.077, 8.945, 14.615], [9.164, 6.669, 18.614], [4.366, 2.317, 19.444], [8.932, 9.256, 18.457], [7.524, 2.655, 16.916], [1.914, 4.986, 14.93], [3.302, 4.24, 13.317], [1.642, 3.875, 18.251], [0.948, 0.907, 16.281], [0.083, 8.231, 13.398], [2.909, 0.299, 12.406], [5.293, 9.168, 18.39], [3.36, 9.42, 14.664], [3.9, 7.715, 16.438]]}, "structure_after_r2SCAN": {"cell_angstrom": [10.5, 10.5, 29.0], "elements": "O O O O O O Si O Si Si Si O O O O O Si Si Si O O O O O O Si Si Si O O O Si O O O O Si O O O O Si O O O O Si Si O O Si Si O O Si O O O O O Si Si Si Si O O O Si O O O Si O O Hf O O Hf Hf Hf O O O Hf O O O O Hf O O O Hf O O Hf O O O O Hf O Hf O O Hf O O O O O O Hf Hf Hf O Hf Hf O O O Hf Hf O Hf O O O Hf O Hf O O O O O O O O Hf Hf O O Hf Yb Yb O Ra O O O O Yb O Yb O Ra Ra O O O Ra", "tags": "010001100100101110101101100111011110100001101111011100001100000110101010222211121121122122122121222111221222211122111111122211121211212121222211111111111111111111", "positions_angstrom": [[2.609, 7.785, 8.078], [9.038, 2.679, 12.407], [5.663, 5.964, 8.295], [4.306, 8.141, 6.129], [8.296, 1.01, 5.966], [6.8, 9.683, 9.858], [1.85, 1.276, 12.924], [8.242, 5.737, 7.29], [5.286, 4.387, 8.228], [10.073, 2.202, 11.26], [10.488, 8.053, 6.243], [6.395, 3.799, 7.219], [5.49, 3.718, 9.659], [2.153, 3.563, 5.509], [6.525, 2.612, 11.803], [1.132, 9.584, 9.435], [2.044, 5.683, 10.661], [8.825, 5.439, 5.803], [1.264, 8.041, 8.936], [3.838, 4.085, 7.566], [4.606, 5.988, 13.116], [3.596, 6.133, 10.64], [0.274, 1.742, 5.799], [7.638, 0.633, 13.155], [5.358, 9.94, 12.562], [6.728, 1.001, 6.296], [0.624, 3.317, 6.044], [3.773, 9.676, 12.927], [7.711, 7.179, 9.569], [9.958, 0.72, 10.611], [6.477, 1.127, 7.924], [5.79, 0.191, 9.07], [1.671, 5.24, 12.163], [5.057, 1.169, 10.103], [3.959, 3.099, 11.689], [6.797, 8.0, 7.314], [0.907, 3.31, 9.107], [1.538, 8.068, 5.726], [9.853, 0.628, 7.994], [2.889, 5.972, 6.054], [6.051, 10.086, 5.872], [4.346, 6.944, 11.828], [1.418, 1.744, 9.136], [4.785, 4.361, 5.15], [10.754, 2.399, 19.746], [1.888, 4.447, 9.646], [5.198, 2.634, 10.84], [0.364, 0.492, 9.255], [9.567, 6.902, 5.505], [10.054, 3.294, 10.042], [6.872, 9.712, 13.085], [7.009, 8.254, 10.598], [9.976, 4.324, 5.474], [4.895, 9.647, 8.194], [7.15, 6.618, 8.107], [6.222, 2.207, 5.312], [3.412, 8.212, 12.23], [1.16, 7.003, 10.182], [7.487, 4.775, 5.04], [0.604, 3.731, 7.598], [3.409, 4.463, 6.032], [5.507, 8.925, 6.876], [6.265, 3.812, 5.598], [7.53, 2.248, 13.012], [5.729, 7.46, 11.175], [0.049, 7.833, 7.895], [1.032, 2.418, 11.966], [2.859, 7.511, 6.494], [7.313, 2.995, 14.4], [9.984, 9.557, 5.894], [7.742, 8.725, 12.012], [9.77, 0.587, 6.387], [9.306, 3.751, 21.655], [2.314, 9.002, 21.662], [7.557, 10.416, 22.14], [4.057, 1.356, 23.669], [0.644, 5.061, 20.063], [6.093, 0.79, 18.844], [10.744, 7.998, 16.974], [5.808, 2.503, 23.243], [2.648, 2.237, 13.948], [1.924, 9.162, 17.456], [4.062, 9.048, 23.62], [9.427, 0.914, 19.046], [7.576, 7.673, 19.687], [2.31, 6.28, 21.852], [7.56, 6.607, 23.664], [10.881, 10.197, 20.067], [7.558, 5.166, 22.139], [2.309, 3.753, 21.658], [9.969, 3.628, 15.353], [5.812, 3.749, 21.656], [4.058, 10.415, 22.144], [5.662, 6.346, 18.752], [9.308, 9.0, 21.658], [7.668, 6.194, 18.065], [0.56, 6.607, 23.666], [5.807, 1.029, 21.854], [7.559, 1.358, 23.665], [9.304, 4.56, 17.68], [9.411, 3.922, 19.559], [8.07, 2.448, 19.209], [9.308, 2.504, 23.24], [4.06, 3.798, 23.614], [1.88, 6.422, 17.415], [2.311, 7.752, 23.244], [2.309, 1.03, 21.854], [0.558, 1.358, 23.667], [4.061, 6.605, 23.665], [4.338, 10.162, 20.013], [6.695, 4.372, 17.511], [3.774, 4.859, 19.936], [0.559, 10.417, 22.143], [4.059, 5.166, 22.138], [9.49, 8.333, 19.737], [7.625, 4.968, 20.019], [5.731, 4.286, 19.297], [0.716, 4.844, 16.412], [9.822, 9.151, 15.679], [7.296, 7.352, 16.577], [9.716, 1.513, 17.246], [5.81, 7.752, 23.24], [2.309, 2.503, 23.242], [0.558, 9.048, 23.618], [2.217, 6.231, 19.312], [0.988, 7.806, 19.654], [7.017, 0.966, 17.123], [9.309, 1.027, 21.852], [2.333, 9.553, 19.381], [5.807, 9.001, 21.655], [5.578, 8.216, 19.651], [7.585, 10.512, 20.009], [5.81, 6.278, 21.85], [10.5, 6.558, 15.663], [7.556, 9.049, 23.615], [9.372, 5.862, 13.012], [7.559, 3.8, 23.616], [3.571, 7.764, 19.384], [0.556, 3.8, 23.613], [0.559, 5.168, 22.14], [9.31, 7.752, 23.243], [9.31, 6.279, 21.852], [2.419, 1.038, 18.847], [2.227, 2.836, 19.5], [7.804, 9.465, 16.407], [0.043, 4.325, 13.402], [0.691, 0.408, 13.584], [7.214, 6.038, 14.126], [6.91, 8.988, 14.501], [9.571, 6.94, 18.28], [4.961, 2.46, 19.053], [9.3, 9.487, 18.167], [8.22, 2.898, 16.522], [1.838, 4.741, 14.794], [3.25, 4.203, 13.267], [1.859, 3.757, 17.857], [1.565, 1.014, 16.075], [0.053, 8.309, 13.149], [2.88, 0.281, 12.116], [5.833, 9.348, 18.051], [3.464, 9.585, 14.494], [4.181, 7.825, 16.247]]}, "run_times": ["melt and quench of 2 cells with the learned potential PET-MAD, 64 runs (162 atoms): 2,057 to 6,083 s each on 4 vCPUs (AMD EPYC, Intel Xeon).", "r²SCAN relaxation in VASP, 128 runs (162 atoms): 1,213 to 7,098 s each on 16 vCPUs (AMD EPYC, Intel Xeon).", "HSE06 single point in VASP, 4 runs (162 atoms): 1,849 to 2,240 s each on 16 vCPUs (AMD EPYC, Intel Xeon)."]}